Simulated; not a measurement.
{"formula": "Y2ZnO4", "space_group": "C2/m", "property": "Seebeck coefficient against doping and temperature", "of": {"carriers": "holes"}, "method": {"name": "Boltzmann equation at a constant relaxation time, on HSE06's bands with spin–orbit coupling, as our own script fitted them to its levels and r²SCAN's", "program": "The DFT code and BoltzTraP2 26.3.1", "known_error": "In our only tests with gaps over 1 eV in r²SCAN, on three oxides and TiCoSb, whose gaps reach 2.2 eV, it fell short of all 14 measured coefficients, typically by a third. Our checks add no k-points between the lines that a note describes, so a value can occasionally be off by several times what they show, above all where many bands cross near an edge, as in a supercell."}, "notes": ["Each mass is that of one parabolic band with as many holes and the same conductivity or Seebeck coefficient.", "The values without an axis are for grains of all orientations side by side. In so low a symmetry the axes are the conductivity's principal ones, which are found anew at each doping and temperature.", "While one sign of carrier conducts, the coefficient depends on how the relaxation time changes with energy, and not on its length. The second set of values has scattering in proportion to the density of states, which in doped crystals missed measurements by more, nearly always falling short, and sometimes had the wrong sign.", "Doping only moves the Fermi level in the static crystal's bands, which is crude at 10²¹ per cm³. Phonon drag and polarons are left out, and whether the crystal can be so doped or so heated isn't calculated.", "The remaining notes are on the crystal's structure and ground state.", "The gap in r²SCAN is typically 20 to 30% too narrow, by our tests."], "caution": "Some of these results are doubtful; see the notes after them.", "structure": {"cell": {"a": 13.357, "b": 3.541, "c": 9.724, "beta": 121.08}, "sites": [["Y", "4i", 0.1132, 0, 0.4517], ["Y", "4i", 0.3433, 0, 0.1874], ["Zn", "4i", 0.349, 0, 0.7898], ["O", "4i", 0.0809, 0, 0.6544], ["O", "4i", 0.2548, 0, 0.3677], ["O", "4i", 0.298, 0, 0.9326], ["O", "4i", 0.4546, 0, 0.7211]], "relaxed_in": "r²SCAN", "starting_structure": "a guess, made by putting other elements into another crystal's structure, and relaxing or resizing it with learned potentials"}, "values": {"net_doping_per_cm3": [1e+18, 1e+19, 1e+20, 1e+21], "seebeck_coefficient_microvolt_per_K": {"300 K": [593, 395, 204, 63], "600 K": [690, 492, 297, 132], "900 K": [762, 564, 368, 190]}, "seebeck_coefficient_with_scattering_by_density_of_states_microvolt_per_K": {"300 K": [538, 342, 157, 3], "600 K": [625, 427, 231, 52], "900 K": [682, 484, 287, 100]}, "seebeck_coefficient_by_axis_microvolt_per_K": {"best conducting": {"300 K": [590, 392, 201, 44], "600 K": [670, 472, 275, 96], "900 K": [728, 530, 333, 149]}, "second": {"300 K": [596, 398, 207, 68], "600 K": [701, 503, 308, 149], "900 K": [782, 584, 388, 211]}, "third": {"300 K": [603, 406, 222, 135], "600 K": [763, 565, 372, 207], "900 K": [830, 632, 435, 244]}}, "conductivity_over_relaxation_time_1e18_per_ohm_m_s": {"300 K": [0.015, 0.15, 1.4, 9.8], "600 K": [0.011, 0.11, 1.1, 8.1], "900 K": [0.0079, 0.079, 0.77, 6.5]}, "conductivity_over_relaxation_time_by_axis_1e18_per_ohm_m_s": {"best conducting": {"300 K": [0.029, 0.29, 2.8, 17], "600 K": [0.02, 0.19, 1.9, 13], "900 K": [0.012, 0.12, 1.2, 9.1]}, "second": {"300 K": [0.012, 0.12, 1.2, 8.1], "600 K": [0.0092, 0.091, 0.89, 7.1], "900 K": [0.0071, 0.071, 0.7, 6.2]}, "third": {"300 K": [0.004, 0.04, 0.38, 3.9], "600 K": [0.0041, 0.041, 0.41, 4.4], "900 K": [0.0041, 0.041, 0.41, 4.2]}}, "fermi_level_below_the_valence_band_top_eV": {"300 K": [-0.12, -0.05, 0.01, 0.13], "600 K": [-0.3, -0.18, -0.05, 0.1], "900 K": [-0.51, -0.33, -0.15, 0.05]}, "conductivity_mass_in_electron_masses": {"300 K": [1.9, 1.9, 2.0, 2.9], "600 K": [2.6, 2.6, 2.7, 3.5], "900 K": [3.6, 3.6, 3.7, 4.3]}, "seebeck_mass_in_electron_masses": {"300 K": [2.2, 2.2, 2.1, 2.1], "600 K": [2.3, 2.3, 2.3, 2.5], "900 K": [2.7, 2.7, 2.7, 2.9]}, "highest_power_factor_over_relaxation_time_1e10_W_per_m_K2_s": {"300 K": 6.3, "600 K": 14, "900 K": 23}, "doping_at_that_power_factor_per_cm3": {"300 K": 2e+20, "600 K": 7e+20, "900 K": 1e+21}, "seebeck_coefficient_at_that_power_factor_microvolt_per_K": {"300 K": 163, "600 K": 152, "900 K": 190}, "gap_of_these_bands_eV": 4.63}, "ground_state": {"method": "r²SCAN", "program": "dft", "energy_above_hull_meV_per_atom": 63, "magnetic_order": "none"}, "notes_on_the_results": {"notes": ["The bands are r²SCAN's, corrected by a fit to HSE06's own levels at 42 k-points. Near the edges the fit misses a point that is left out of it by about 3 meV, on average.", "The bands have a gap of 4.63 eV, against a gap of 3.53 eV in r²SCAN with spin–orbit coupling.", "Within 0.3 eV of their top, the valence bands have maxima at Γ (one valley), at the zone-boundary point k = (1, 0, 0) (one valley, 0.17 eV lower) and at a point near k = (1, 0.28, −0.5) (2 valleys, 0.29 eV lower). Here k is in the reciprocal axes of the conventional cell. Valleys with a barrier of under 15 meV between them count as one. Where two bands cross, the interpolation can make the crossing look like a valley.", "The sums count the calculated bands' states within 1.2 eV of the band edges, with BoltzTraP2's limit on the Fermi function's argument (fd._FD_XMAX) set to 60. For the second set, our script finds the mean squared velocity at each energy in bins of 0.005 meV, on up to eight randomly shifted k-meshes.", "BoltzTraP2 interpolated the bands from 1,450 k-points that symmetry leaves distinct, and misses further points near the edges by about 1 meV. The crystal's lattice planes lie up to 8.3 Å apart, so each k-point near a band edge was put on a line of 16 across the zone, at right angles to those planes. As a check, the sums were repeated with lines of half as many, and with a Fourier series that is smoother from one line to the next, each time with other random shifts. That changes the given tables of Seebeck coefficients and conductivities by 1% or less, with a coefficient's size taken as at least 86 μV/K and at most 500.", "The highest power factor is sought among the dopings of 10¹⁷ to 10²¹ per cm³ that give the coefficient the carriers' own sign, and leave the Fermi level within 0.5 eV of the gap. At 900 K it is still rising at one of those limits."]}, "run_times": {"this_property": ["r²SCAN+SOC single point with band energies, 4 runs (14 atoms, 54 k-points): from 10 s (bands at 5 k-points) to 22 s (bands at 64 k-points) on 16 vCPUs (AMD EPYC), summing to 68 s.", "Gaussian-process model of a hybrid's correction to the bands, 3 runs: 1 to 2 s each on 4 vCPUs (AMD EPYC), summing to 4 s.", "HSE06+SOC single point with band energies, 2 runs (14 atoms, 24 k-points, light settings): 78 s (bands at 12 k-points) and 1.8 min (bands at 18 k-points) on 16 vCPUs (AMD EPYC).", "r²SCAN+SOC single point with band energies, 11 runs (14 atoms, 54 k-points): from 35 s to 77 s (both of those: bands at 122 k-points) on 16 vCPUs (Intel Xeon), summing to 8.9 min.", "BoltzTraP2, band interpolation and Boltzmann transport, 3 runs (14 atoms, 10 bands): from 19 s to 21 s (both of those: 1,450 irreducible k-points) on 4 vCPUs (AMD EPYC), summing to 60 s.", "BoltzTraP2, band interpolation and search for valleys (14 atoms, 10 bands, 111 irreducible k-points): 3 s on 4 vCPUs (AMD EPYC).", "Together these used 3.6 vCPU-hours."]}}